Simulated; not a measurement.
{"formula": "Zr3MoAl8", "space_group": "R3m", "property": "optical response and colour of a metal", "method": {"name": "r²SCAN", "program": "dft", "known_error": "In our tests on 21 metals, its reflectance near 633 nm missed the measured one by 4 percentage points in the median, but by 19 to 28 in copper, TiN and AuAl₂, and in an earlier test by 38 in VN."}, "notes": ["The spectrum is that of independent particles, without local fields or spin–orbit coupling. The free electrons' damping isn't calculated, but taken as 0.1 eV. The transitions between bands are smeared by 0.1 eV, and their lifetimes, which would smooth peaks and dips, are left out.", "A reflectance is a flat surface's at normal incidence, and the colour is that of its mirror reflection in daylight. They and ε are means over polarisations. The film is free-standing and has that mean ε, and the sunlight is AM1.5G. The sphere is far smaller than the wavelength, and a value for a range is a mean over photon energy.", "The lowest plasmon is taken as the first energy at which ε₁ rises through zero with an ε₂ under 2, or under 5 if that zero is sharp. The strongest peak of energy loss can lie far higher. Over 8 eV ε₁ often grazes zero, so the plasmon can be many eV wide, and another zero could have counted. Its energy hasn't been tested against measurement."], "structure": {"cell": {"a": 5.222, "c": 25.617}, "sites": [["Zr", "3a", 0, 0, 0], ["Zr", "3a", 0, 0, 0.1274], ["Zr", "3a", 0, 0, 0.5053], ["Mo", "3a", 0, 0, 0.6258], ["Al", "3a", 0, 0, 0.3144], ["Al", "3a", 0, 0, 0.815], ["Al", "9b", 0.1665, 0.8335, 0.397], ["Al", "9b", 0.166, 0.834, 0.8987]], "relaxed_in": "r²SCAN", "starting_structure": "a calculated one from the Alexandria database"}, "values": {"unscreened_plasma_energy_of_free_electrons_eV": 3.04, "polarisation_of_plasmon_and_onset": "none, as they are those of the mean ε", "lowest_plasmon_eV": 16.93, "interband_onset_eV": null, "reflectance_percent": {"450 nm": 53, "550 nm": 52, "633 nm": 54, "650 nm": 53}, "permittivity_at_633_nm": {"ε1": 6.9, "ε2": 25}, "interband_ε2": {"0.5 eV": 80, "0.75 eV": 42, "1 eV": 33, "1.25 eV": 26, "1.5 eV": 23, "2 eV": 25, "3 eV": 19, "5 eV": 12}, "colour_CIELAB": {"L*": 78, "a*": 1, "b*": 0, "C*": 1}, "sunlight_absorbed_by_an_opaque_piece_percent": 44, "daylight_through_a_10_nm_film_percent": 19, "width_of_hyperbolic_range_eV": 0.0, "absorption_of_a_small_sphere_in_water_um2_per_um3": {"400 to 700 nm": 11, "700 to 1350 nm": 5.0}, "mean_interband_ε2_from_800_to_2500_nm": 38}, "ground_state": {"method": "r²SCAN", "program": "dft", "energy_above_hull_meV_per_atom": 92, "magnetic_order": "none"}, "notes_on_the_results": {"notes": ["The free electrons' plasma energy is 3.04 eV (3.1 across c and 3.0 along c). The mean ε₁ first rises through zero at 1.09 eV, but with an ε₂ of 31 that is too damped to count as a plasmon. The lowest zero that is sharp, or has little loss, is the plasmon at 16.93 eV.", "The mean ε₂ of the transitions between bands is already over 1 at 0.3 eV, the lowest energy that is looked at, so no onset is given. A clear window, in which it stays under 1 just above the plasmon, is looked for only where the plasmon lies under 5 eV.", "The absorption of a small sphere of it in water has no strong, clear peak between 0.5 and 5 eV, but rises to 45 μm² per μm³ by 5 eV. The sphere's plasmon needs ε₁ near −3.5 and a small ε₂.", "From 1.06 eV to 1.13 eV, ε₁ is negative for one polarisation and positive for another, and that is the widest of several such stretches. But to count as hyperbolic it has to be larger in size than ε₂ in both, and no such range is 0.05 eV wide. Within that stretch it comes nearest at 1.08 eV, where ε is −0.69 + 32i across c and 0.84 + 28i along c."]}, "run_times": {"this_property": ["r²SCAN single point with independent-particle optics (12 atoms, 338 k-points, 169-point k-mesh for the optics, 119 bands, k·p interpolation between the k-points): 54 s on 4 vCPUs (AMD EPYC)."]}}